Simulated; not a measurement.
{"formula": "Y3Rh3Ga", "space_group": "Cmcm", "property": "electric field gradients and quadrupole couplings", "method": {"name": "r²SCAN", "program": "dft", "known_error": "In our tests on 74 crystals, 83 quadrupole couplings of various elements lay typically 10% from the measured ones, and within 25% four times in five, though small ones can be far off."}, "notes": ["The gradients are for atoms at rest. Vzz is the tensor's principal value of largest size. A coupling is the size of eQVzz/h, for the isotope's tabulated quadrupole moment Q (Stone, IAEA, INDC(NDS)-0833, 2021). A site's number counts its element's sites in the structure's order."], "caution": "Some of these results are doubtful; see the notes after them.", "structure": {"cell": {"a": 4.077, "b": 10.281, "c": 13.618}, "sites": [["Y", "4c", 0, 0.0226, 0.25], ["Y", "8f", 0, 0.2987, 0.1056], ["Rh", "4c", 0, 0.744, 0.25], ["Rh", "8f", 0, 0.4143, 0.5875], ["Ga", "4a", 0, 0, 0]], "relaxed_in": "r²SCAN", "starting_structure": "a calculated one from the Alexandria database"}, "values": {"sites": {"Y1": {"Vzz_1e21_V_per_m2": 0.88, "asymmetry": 0.76}, "Y2": {"Vzz_1e21_V_per_m2": 4.86, "asymmetry": 0.86}, "Rh1": {"Vzz_1e21_V_per_m2": -7.49, "asymmetry": 0.81}, "Rh2": {"Vzz_1e21_V_per_m2": 10.7, "asymmetry": 0.98}, "Ga": {"Vzz_1e21_V_per_m2": 12.4, "asymmetry": 0.4, "Vzz_axis": "at 89° to its shortest bond (to Rh)", "isotope": "69Ga", "quadrupole_coupling_size_MHz": 51.4, "highest_NQR_line_MHz": 26.4}}}, "ground_state": {"method": "r²SCAN", "program": "dft", "energy_above_hull_meV_per_atom": 22, "magnetic_order": "none"}, "notes_on_the_results": {"notes": ["By Löwdin's projections, Ga's p orbital along the axis of Vzz holds 0.70 electrons, and the two across it 0.81 each on average. These counts move charge from anions to cations, so they compare only between sites with like neighbours, and to about 0.03 electron. In our tests an imbalance of under 0.2 electron followed the gradient poorly.", "At Y1, Y2, Rh1 and Rh2, a coarser mesh of k-points may change the gradient by up to a quarter, or by 0.04 × 10²¹ V/m² where it is small.", "Where the asymmetry is near 1, Vzz's sign and axis say little."]}, "run_times": {"this_property": ["r²SCAN single point with electric field gradients, 2 runs (14 atoms): 15 s (300 k-points) and 28 s (768 k-points) on 16 vCPUs (AMD EPYC).", "r²SCAN single point (14 atoms, 300 k-points): 23 s on 16 vCPUs (AMD EPYC).", "Together these used 18 vCPU-minutes."]}}